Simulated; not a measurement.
{"formula": "CeCu2Si2", "space_group": "I4/mmm", "property": "electron–phonon coupling and superconductivity", "method": {"name": "An attempt at harmonic phonons and their coupling to the electrons by linear response in r²SCAN, without spin–orbit coupling, and then at the isotropic Eliashberg equations, with an assumed μ* of 0.13, the conventional value (arXiv:cond-mat/9604124), which we take at the phonons' root mean square energy", "program": "dft", "known_error": "In our tests on 39 superconductors it gave 0.3 to 5.5 times the measured transition temperature, and typically 1.3 times, on 20 its λ was typically 1.5 times the value inferred from experiment, and a few metals that hardly superconduct, or don't, got transitions of up to 12 K, but no crystal in those tests has f electrons among its bands."}, "notes": ["r²SCAN treats the f electrons of Ce as ordinary band electrons, which is wrong where they are nearly localised. Their repulsion, which is left out, makes them heavier, and can break pairs or bind them without phonons, so the real heat capacity and transition may be quite different. Spin–orbit coupling is left out, which may matter with Ce.", "The remaining notes are on the crystal's structure and ground state.", "r²SCAN leaves the 4f electron of trivalent Ce at the Fermi level, which can make an insulator a metal. A partly filled 4f shell has several states in r²SCAN, and a calculation can end in one that is up to 0.1 eV per atom above the lowest.", "r²SCAN can give a metal moments that are too large, or that the real one lacks, and can choose the wrong order."], "caution": "Some of these results are doubtful; see the notes after them.", "structure": {"cell": {"a": 4.065, "c": 9.925}, "sites": [["Ce", "2a", 0, 0, 0], ["Cu", "4d", 0, 0.5, 0.25], ["Si", "4e", 0, 0, 0.3789]], "relaxed_in": "r²SCAN", "starting_structure": "a measured one from the Crystallography Open Database"}, "values": {"electron_phonon_coupling_lambda": null, "superconducting_temperature_K": null}, "measured": ["The measured superconducting critical temperature is 0.6 K (quoted by Stewart, arXiv:1705.05593, 2017).", "The measured Sommerfeld coefficient is about 1000 mJ/K² per mole of formula units, extrapolated to 0 K, from the specific heat, on a polycrystal (quoted by Smidman et al., arXiv:2303.01901, 2023).", "A measured coefficient includes the enhancement of the electrons' mass by phonons and by spin fluctuations."], "ground_state": {"method": "r²SCAN", "program": "dft", "energy_above_hull_meV_per_atom": 0, "magnetic_order": "antiferromagnetic"}, "notes_on_the_results": {"notes": ["No value is given. The ground state has moments, which a run in PBEsol didn't keep, and this calculation is of the crystal without them.", "The run's numbers follow all the same. They may be far off.", "The DFT code relaxed the crystal again in r²SCAN, where its volume is 1.7% smaller. Linear response gave its harmonic phonons and their coupling to the electrons, on a mesh that stands for a supercell 12 Å wide. The electrons' smearing of 0.4 eV, with which the phonons were calculated, can hide a weak charge-density wave. For the sums over the Fermi surface, the phonons and their coupling were interpolated onto a much denser mesh.", "Coupling: λ = 0.17, with 0.61 states per eV per atom at r²SCAN's Fermi level. The phonons that couple have a logarithmic mean of 17.3 meV and a root mean square of 23.5 meV, so λ⟨ω²⟩ = 96 meV². That product goes inversely as the mass of the atoms that move, so it weighs light atoms most, and compares the strength of scattering only between crystals of like masses. The highest phonon is 52.9 meV.", "Phonons under 15.8 meV give half of λ. By wavevector, the 33% of the zone that couples most strongly gives half. The three lowest of the 15 branches give 37%. By the atoms that move, Ce gives 0.04, Cu gives 0.08 and Si gives 0.06.", "Transition: the isotropic Eliashberg equations give none down to 0.1 K with an assumed repulsion of μ* = 0.13, or even 0.10.", "The coupling makes the electrons 1 + λ = 1.17 times as heavy, and with that their heat capacity over the temperature is γ = 8.39 mJ/(mol K²) per formula unit. The bands alone give a plasma energy of E = 2.3 eV and a Fermi speed of v = 0.23 × 10⁶ m/s, in the mean over directions. With no isotropic transition, no gap, penetration depth or coherence length is given.", "With an eighth of the points on the mesh for the Fermi surface, λ comes out within 1%. The full mesh's density of states is within 3% of the converged one. The phonons' own mesh wasn't refined. At q = (0.5, 0, 0.5) in the reciprocal axes of the cell that is given, where a distortion would double the primitive cell, the phonons are merely interpolated, so an instability there could be missed."]}, "run_times": {"this_property": ["r²SCAN single point, 2 runs (5 atoms): 5 s (128 k-points) and 11 s (1,125 k-points) on 4 vCPUs (Intel Xeon).", "r²SCAN relaxation (5 atoms, 512 k-points, 6 steps): 15 s on 4 vCPUs (Intel Xeon).", "r²SCAN DFPT electron–phonon coupling with its ground state, Boltzmann resistivity and Eliashberg equations (5 atoms, 432 k-points, 16-point q-mesh, 16,000-point fine k- and q-mesh): 2.8 h on 16 vCPUs (Intel Xeon).", "Together these used 44 vCPU-hours."]}}